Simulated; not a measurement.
{"formula": "Ca3InSb3", "space_group": "Pnma", "property": "electric field gradients and quadrupole couplings", "method": {"name": "r²SCAN+rVV10", "program": "dft", "known_error": "In our tests on 74 crystals, 83 quadrupole couplings of various elements lay typically 10% from the measured ones, and within 25% four times in five, though small ones can be far off."}, "notes": ["The gradients are for atoms at rest. Vzz is the tensor's principal value of largest size. A coupling is the size of eQVzz/h, for the isotope's tabulated quadrupole moment Q (Stone, IAEA, INDC(NDS)-0833, 2021). A site's number counts its element's sites in the structure's order.", "Spin–orbit coupling is left out, which can move the gradients at and beside In and Sb. In our tests it moved some heavy elements' by next to nothing, and Bi's in Bi₂Se₃ by over half.", "The remaining notes are on the crystal's structure and ground state.", "The ground state's band edges weren't searched for again with spin–orbit coupling, so its gap with that may be too wide. The ground state's two gaps alone don't show whether spin–orbit coupling has inverted the bands.", "With spin–orbit coupling a gap in r²SCAN+rVV10 is usually too narrow, unless the bands are inverted, so it needn't be nearer the real one than the gap without."], "caution": "The crystal's structure or ground state is in some doubt; see the notes after the results.", "values": {"sites": {"Ca1": {"Vzz_1e21_V_per_m2": 1.77, "asymmetry": 0.48, "isotope": "43Ca", "quadrupole_coupling_size_MHz": 1.75, "highest_NQR_line_MHz": 0.365}, "Ca2": {"Vzz_1e21_V_per_m2": 2.02, "asymmetry": 0.31, "isotope": "43Ca", "quadrupole_coupling_size_MHz": 1.99, "highest_NQR_line_MHz": 0.423}, "Ca3": {"Vzz_1e21_V_per_m2": 0.69, "asymmetry": 0.31, "isotope": "43Ca", "quadrupole_coupling_size_MHz": 0.676, "highest_NQR_line_MHz": 0.143}, "In": {"Vzz_1e21_V_per_m2": -1.32, "asymmetry": 0.55, "isotope": "115In", "quadrupole_coupling_size_MHz": 24.6, "highest_NQR_line_MHz": 3.99}, "Sb1": {"Vzz_1e21_V_per_m2": -23.2, "asymmetry": 0.41, "Vzz_axis": "at 86° to its shortest bond (to In)", "isotope": "121Sb", "quadrupole_coupling_size_MHz": 304, "highest_NQR_line_MHz": 88.5}, "Sb2": {"Vzz_1e21_V_per_m2": 29.1, "asymmetry": 0.2, "Vzz_axis": "towards a neighbouring In", "isotope": "121Sb", "quadrupole_coupling_size_MHz": 383, "highest_NQR_line_MHz": 114}, "Sb3": {"Vzz_1e21_V_per_m2": 25.1, "asymmetry": 0.15, "Vzz_axis": "towards a neighbouring In", "isotope": "121Sb", "quadrupole_coupling_size_MHz": 330, "highest_NQR_line_MHz": 98.6}}}, "structure": {"cell": {"a": 13.027, "b": 4.551, "c": 14.408}, "sites": [["Ca", "4c", 0.0558, 0.25, 0.1129], ["Ca", "4c", 0.2713, 0.25, 0.2817], ["Ca", "4c", 0.3447, 0.25, 0.0012], ["In", "4c", 0.0629, 0.25, 0.7009], ["Sb", "4c", 0.0487, 0.25, 0.3614], ["Sb", "4c", 0.115, 0.25, 0.8946], ["Sb", "4c", 0.2644, 0.25, 0.6204]], "relaxed_in": "r²SCAN+rVV10", "starting_structure": "a guess, made by putting other elements into another crystal's structure, and relaxing or resizing it with learned potentials"}, "ground_state": {"method": "r²SCAN+rVV10", "program": "dft", "energy_above_hull_meV_per_atom": 0, "magnetic_order": "none"}, "notes_on_the_results": {"notes": ["By Löwdin's projections, Sb1's p orbital along the axis of Vzz holds 1.51 electrons, and the two across it 1.22 each on average; Sb2's p orbital along the axis of Vzz holds 1.13 electrons, and the two across it 1.47 each on average; Sb3's p orbital along the axis of Vzz holds 1.15 electrons, and the two across it 1.46 each on average. These counts move charge from anions to cations, so they compare only between sites with like neighbours, and to about 0.03 electron. In our tests such counts followed large changes of a gradient, but not always those of about 10%.", "The remaining notes are on the crystal's structure and ground state.", "In r²SCAN+rVV10, a gap as narrow as this crystal's is often half the real one, or less."]}, "run_times": {"this_property": ["r²SCAN+rVV10 single point with electric field gradients (28 atoms, 60 k-points): 23 s on 16 vCPUs (AMD EPYC).", "r²SCAN+rVV10 single point (28 atoms, 60 k-points): 39 s on 16 vCPUs (AMD EPYC).", "Together these used 17 vCPU-minutes."]}}